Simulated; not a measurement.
{"formula": "Y2Ir3PdGe4", "space_group": "P-4m2", "property": "orbital make-up of the electronic states", "method": {"name": "r²SCAN, with Löwdin's projections of the states", "program": "our DFT code", "known_error": "In our tests on 61 crystals, our DFT code and VASP agreed within 0.05 eV on a centre and 1 point on a share nine times in ten, but another choice of orbitals often changes a share by 10 to 60% of itself, and typically moves a centre by 0.1 eV, or by 0.3 for an early metal's d and 0.7 for a metal's p."}, "notes": ["Our DFT code projects the states on free atoms' orbitals, made orthogonal by Löwdin's method, and our own script averages over energy, so counts and shares are approximate.", "A shell's centre is the mean energy of the middle 80% of its filled states, over all its element's atoms, and its marks are the means around their 10% and 90% points. Its count includes its share of the bonds, so a formally empty shell has one too.", "Energies are from the Fermi level, and states are counted down to −12 eV, or −17 for Y 4d, Ge 4s and Ge 4p. A shell may have gaps between its marks, so its centre is a mean and needn't be a level. Weight in a distant band can pull a mark far out, and the centre too.", "Densities of states are of both spins, and are converged to about 5%, except beside narrow peaks and in dips. Those at the Fermi level are averaged over about 0.1 eV, so beside a steep edge they take in its tail.", "The rest of the states lies in shells that aren't named, such as most elements' outer s, or in no orbital, as between the atoms. Most metals' empty p shells aren't projected on, so their neighbours' counts and shares take in part of that weight.", "The d shell of Y is wide enough to take in part of the neighbours' states, so its weight in the filled states and at the Fermi level can be too high.", "These states are calculated without spin–orbit coupling, which would split Ir 5d."], "structure": {"cell": {"a": 4.199, "c": 10.14}, "sites": [["Y", "2g", 0, 0.5, 0.2582], ["Ir", "1a", 0, 0, 0], ["Ir", "2g", 0, 0.5, 0.6283], ["Pd", "1b", 0.5, 0.5, 0], ["Ge", "1c", 0.5, 0.5, 0.5], ["Ge", "1d", 0, 0, 0.5], ["Ge", "2g", 0, 0.5, 0.8645]], "relaxed_in": "r²SCAN", "starting_structure": "a calculated one from the Alexandria database"}, "values": {"filled_shells": {"Y 4d": {"electrons_per_atom": 2.0, "centre_eV": -2.74, "lower_mark_eV": -8.1, "upper_mark_eV": -0.3}, "Ir 5d": {"electrons_per_atom": 8.1, "centre_eV": -3.16, "lower_mark_eV": -5.6, "upper_mark_eV": -1.3}, "Pd 4d": {"electrons_per_atom": 9.2, "centre_eV": -3.93, "lower_mark_eV": -5.6, "upper_mark_eV": -2.2}, "Ge 4s": {"electrons_per_atom": 1.4, "centre_eV": -9.62, "lower_mark_eV": -11.4, "upper_mark_eV": -4.2}, "Ge 4p": {"electrons_per_atom": 2.8, "centre_eV": -4.07, "lower_mark_eV": -6.8, "upper_mark_eV": -0.8}}, "states_at_the_fermi_level_per_eV_per_atom": 0.44, "mean_states_per_eV_per_atom_in_ranges_from_the_fermi_level": {"−1.5 to 0 eV": 0.51, "−0.3 to 0 eV": 0.49, "0 to 0.3 eV": 0.47, "0 to 1.5 eV": 0.41}, "shares_at_the_fermi_level_percent": {"Ir 5d": 31, "Ge 4p": 26, "Y 4d": 25, "Pd 4d": 8, "Ge 4s": 2, "the rest": 7}, "states_at_the_fermi_level_per_eV_per_atom_of_its_element": {"Y 4d": 0.55, "Ir 5d": 0.45, "Pd 4d": 0.36, "Ge 4s": 0.023, "Ge 4p": 0.29}}, "ground_state": {"method": "r²SCAN", "program": "our DFT code", "energy_above_hull_meV_per_atom": 28, "magnetic_order": "none"}, "notes_on_the_results": {"notes": ["Within 1.5 eV of the Fermi level the density of states, per eV and atom and averaged over about 0.1 eV, is highest (0.62) at −0.50 eV. Within 1.5 eV of the Fermi level it is lowest (0.31) at +1.05 eV."]}, "run_times": {"this_property": ["Our DFT code, r²SCAN single point with density of states (10 atoms, 324 k-points, 1,792-point k-mesh for the density of states): 39 s on 16 vCPUs (AMD EPYC)."]}}